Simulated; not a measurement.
{"formula": "LiVF3", "space_group": "R3c", "property": "refractive index and optical absorption", "method": {"name": "r²SCAN+U by independent particles, moved to HSE06's gap, without excitons, local fields, phonons or spin–orbit coupling", "program": "dft", "known_error": "We have no test on magnets, and in our tests on 54 other crystals with direct gaps over 1.2 eV, it missed the refractive index measured below the gap by 3% on average."}, "notes": ["In a magnet one shift for all transitions is crude, and those within an ion's own shell, which colour many such crystals, are missing.", "The onsets share the error of HSE06's gap. In our tests on 44 magnetic insulators of 3d metals, HSE06 missed the measured gap, mostly an edge of absorption, by 0.7 eV on average, and was usually too wide.", "The remaining notes are on the crystal's structure and ground state.", "In our tests on five chlorides and bromides, the gap in r²SCAN with a U was up to 1.5 eV too narrow. We have tested no fluoride, whose gap may be several eV too narrow.", "r²SCAN+U can choose the wrong magnetic order, or give one to a crystal that really has none."], "values": {"refractive_index_at_long_wavelengths": 1.5, "electronic_permittivity": 2.26, "refractive_index_at_589_nm": 1.52, "refractive_index_at_589_nm_by_polarisation": {"across c": 1.51, "along c": 1.52}, "birefringence_at_long_wavelengths": 0.006, "birefringence_at_589_nm": 0.007, "abbe_number": 58, "onset_of_direct_absorption_at_1_per_μm_eV": 4.62, "onset_above_band_gap_eV": 0.85, "onset_of_direct_absorption_at_10_per_μm_eV": 5.12, "direct_absorption_at_589_nm_per_μm": 0, "efficiency_of_an_ideal_solar_cell_0.5_μm_thick_by_direct_absorption_percent": 0.0}, "structure": {"cell": {"a": 5.167, "c": 14.115}, "sites": [["Li", "6a", 0, 0, 0], ["V", "6a", 0, 0, 0.2074], ["F", "18b", 0.0074, 0.3165, 0.1146]], "relaxed_in": "r²SCAN+U (U = 1 eV on V)", "starting_structure": "a calculated one from the Materials Project"}, "ground_state": {"method": "r²SCAN+U", "program": "dft", "energy_above_hull_meV_per_atom": 23, "magnetic_order": "ferromagnetic"}, "notes_on_the_results": {"notes": ["Every transition is moved up by 1.07 eV, which makes the least direct gap 3.77 eV, as in HSE06. That is also its band gap.", "The transition across r²SCAN+U's least direct gap, at Γ, is forbidden or nearly so: its Kane energy 2|p|²/m is under 0.01 eV. No transition at that point up to 3.0 eV higher has a mean Kane energy of 1 eV.", "Direct absorption that is under 1 per μm, but can still matter in a thick piece, begins at the least direct gap of 3.77 eV.", "The polarisations' onsets lie close together: their spread, from where one reaches 1 per μm to where all do, is 0.01 eV.", "Up to 11 eV, the mean ε₂, smoothed by 0.1 eV, has a peak of 0.57 at 5.1 eV.", "The remaining notes are on the crystal's structure and ground state.", "The gap depends on the magnetic order: on the k-points of the final runs in r²SCAN+U, an order with opposed spins at +1.2 meV per V has a gap about 0.3 eV wider than the given order's."]}, "run_times": {"this_property": ["HSE06 single point (10 atoms, 4×4×4 k-mesh, spin-polarised): 14 s on 16 vCPUs (AMD EPYC).", "r²SCAN+U single point with independent-particle optics (10 atoms, 432 k-points, 77 bands, k·p interpolation between the k-points, spin-polarised): 2.1 min on 4 vCPUs (Intel Xeon).", "r²SCAN+U single point with independent-particle optics (10 atoms, 432 k-points, 1 k-point for the optics, 26 empty bands, spin-polarised): 87 s on 4 vCPUs (Intel Xeon).", "Together these used 18 vCPU-minutes."]}}